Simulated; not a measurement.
{"formula": "HfVAt6", "space_group": "P-31m", "property": "electric field gradients and quadrupole couplings", "method": {"name": "r²SCAN+rVV10", "program": "dft", "known_error": "In our tests on 74 crystals, none a known magnet or with a U, 83 quadrupole couplings lay typically 10% from the measured ones, but small ones can be far off, and in four salts with nearly degenerate d orbitals Fe's Mössbauer splittings were mostly 1.6 to 3 times too large."}, "notes": ["The gradients are for atoms at rest. Vzz is the tensor's principal value of largest size. A coupling is the size of eQVzz/h, for the isotope's tabulated quadrupole moment Q (Stone, IAEA, INDC(NDS)-0833, 2021).", "Spin–orbit coupling is left out, which can move the gradients at and beside Hf and At. In our tests it moved some heavy elements' by next to nothing, and Bi's in Bi₂Se₃ by over half.", "We haven't compared a gradient at At with measurement, so the known error doesn't cover it.", "The gradients are those of the magnetic state, whose order, uneven filling of the orbitals or slight distortion can give a site a gradient or an asymmetry that the structure's symmetry forbids. Where it makes a site's atoms differ, the largest is given. An NQR line leaves out the hyperfine field of that order, which would split it.", "The remaining notes are on the crystal's structure and ground state.", "Nearly all the compounds of At from which the hull is built are copies of like elements' compounds, so a missing competing phase is likelier than usual.", "Spin–orbit coupling, left out unless a result names it, is strong in At. In our r²SCAN tests it raised four astatides' formation energies by 0.2 eV per At atom, lowered KAtF₄'s by as much, and narrowed the astatides' gaps by up to 0.9 eV.", "Without a U, the gap in r²SCAN+rVV10 of a compound with moments on an open d shell can be several times too narrow.", "With spin–orbit coupling a gap in r²SCAN+rVV10 is usually too narrow, so it needn't be nearer the real one than the gap without.", "r²SCAN+rVV10 can choose the wrong magnetic order, or give one to a crystal that really has none."], "caution": "The crystal's structure or ground state is in some doubt; see the notes after the results.", "structure": {"cell": {"a": 7.357, "c": 6.821}, "sites": [["Hf", "1a", 0, 0, 0], ["V", "1b", 0, 0, 0.5], ["At", "6k", 0.3238, 0, 0.2523]], "relaxed_in": "r²SCAN+rVV10", "starting_structure": "a guess, made by putting other elements into another crystal's structure, with its cell estimated from like compounds, by learned potentials and a fit to DFT's volumes"}, "values": {"sites": {"Hf": {"Vzz_1e21_V_per_m2": -4.84, "asymmetry": 0.0, "isotope": "177Hf", "quadrupole_coupling_size_MHz": 394, "highest_NQR_line_MHz": 84.5}, "V": {"Vzz_1e21_V_per_m2": 0.32, "asymmetry": 0.0, "Vzz_axis": "along c", "isotope": "51V", "quadrupole_coupling_size_MHz": 0.402, "highest_NQR_line_MHz": 0.086}, "At": {"Vzz_1e21_V_per_m2": -60.0, "asymmetry": 0.61}}}, "ground_state": {"method": "r²SCAN+rVV10", "program": "dft", "energy_above_hull_meV_per_atom": 0, "magnetic_order": "antiferromagnetic"}, "notes_on_the_results": {"notes": ["By Löwdin's projections, V's d orbitals hold 3.79 electrons, and dxy + dx²−y² − (dxz + dyz)/2 − dz² is +0.03, with z along the axis of Vzz. These counts move charge from anions to cations, so they compare only between sites with like neighbours, and to about 0.03 electron. A positive imbalance makes Vzz more positive, but uneven p orbitals, which aren't counted, often outweigh it.", "The remaining notes are on the crystal's structure and ground state.", "The ground state's band edges weren't searched for again with spin–orbit coupling, so its gap with that may be too wide."]}, "run_times": {"this_property": ["r²SCAN+rVV10 single point with electric field gradients (16 atoms, 75 k-points, spin-polarised): 64 s on 16 vCPUs (Intel Xeon).", "r²SCAN+rVV10 single point (16 atoms, 75 k-points, spin-polarised): 48 s on 16 vCPUs (Intel Xeon).", "Together these used 30 vCPU-minutes."]}}